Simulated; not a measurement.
{"formula": "Mn3Zn7", "space_group": "C2/m", "property": "magnetocrystalline anisotropy and orbital moments", "method": {"name": "r²SCAN with spin–orbit coupling, in the projected form, by second variation, summed by tetrahedra, without the spins' canting", "program": "dft", "known_error": "On 20 ferromagnetic metals in our tests, given their measured structures and orders, it had the measured easy direction for 16 and the anisotropy constant within a factor of two for 10, but another order can reverse its sign. r²SCAN has no unique form for spins that can tilt. On 60 random magnets with small cells, in the DFT code but with smearing, older PAW data and coarser k-meshes, the spin–orbit part in its multicollinear form, which we trust less, differed from the projected form's by a median of 21%, and had the other sign for 6."}, "notes": ["The anisotropy field is 2K/M, the magnetic hardness is √(K/μ₀M²), and the bound on the energy product is for a coercivity as large as that field.", "The anisotropy is for 0 K, and includes the dipolar energy. We haven't tested the orbital moments against measurements.", "An element's sites are numbered as they come in the structure.", "The remaining notes are on the crystal's structure and ground state.", "r²SCAN can give a metal moments that are too large, or that the real one lacks, and can choose the wrong order."], "caution": "The crystal's structure or ground state is in some doubt; see the notes after the results.", "structure": {"cell": {"a": 13.787, "b": 3.934, "c": 5.352, "beta": 105.56}, "sites": [["Mn", "2a", 0, 0, 0], ["Mn", "4i", 0.199, 0, 0.609], ["Zn", "2c", 0, 0, 0.5], ["Zn", "4i", 0.1989, 0, 0.1105], ["Zn", "4i", 0.3969, 0, 0.1853], ["Zn", "4i", 0.4008, 0, 0.6887]], "relaxed_in": "r²SCAN", "starting_structure": "a calculated one from the Alexandria database"}, "values": {"anisotropy_constant_MJ_per_m3": 0.08, "anisotropy_energy_meV_per_magnetic_atom": 0.023, "easy_axis": "b", "hard_axis": "[0.77 0 1]", "direction_is_clear_of_the_k_point_error": true, "anisotropy_field_T": 0.23, "magnetic_hardness_parameter": 0.36, "bound_on_the_energy_product_kJ_per_m3": 119, "spin_magnetisation_T": 0.88, "orbital_moments_μB": {"spins along b": {"Mn1": 0.009, "Mn2": 0.009, "Zn1": -0.002, "Zn2": -0.002, "Zn4": -0.001}, "spins along [−0.10 0 1]": {"Mn1": 0.008, "Mn2": 0.009, "Zn1": -0.001, "Zn2": -0.002, "Zn4": -0.002}}}, "ground_state": {"method": "r²SCAN", "program": "dft", "energy_above_hull_meV_per_atom": 19, "magnetic_order": "ferromagnetic", "kind_of_order_is_decided_in_this_method": false}, "notes_on_the_results": {"notes": ["Spin–orbit coupling is added to the collinear state by second variation. In r²SCAN the spin moments within atomic spheres are Mn1 3.67, Mn2 3.66, Zn1 −0.08, Zn2 −0.06, Zn3 −0.06, Zn4 −0.08 μB.", "The easiest direction is b. Spins along [−0.10 0 1] cost 0.0234 meV per magnetic atom more, and along [0.77 0 1], the hardest, 0.0363. The barrier between the first two is K = 0.080 MJ/m³, to within about 0.007 from the k-points and how they are summed.", "In meV per magnetic atom, the energy along [−0.10 0 1] less that along b is made of +0.0141 from spin–orbit coupling in second variation with smearing, +0.0013 from removing the smearing and +0.0079 from the dipolar fields between the atoms (without a sample's shape). Half the change in each element's spin–orbit energy is Mn +0.0129, Zn +0.0012. That splits what two elements cause together equally between them, and would add up to the first part if second order were exact.", "Orbital moments are means over a site's atoms, projected on orthogonalised (Löwdin) atomic orbitals, in second variation, and positive where parallel to the atom's spin.", "The dipolar part is summed over the spin density of the run without spin–orbit coupling. It leaves out each atom's field on itself, taking an atom to be all the points that lie nearest to it. With touching spheres as the atoms, it would be +0.0081 meV per magnetic atom, in place of +0.0079.", "In its projected form, r²SCAN sees the spin density only along the direction that is being tested, so a tilt of the spins away from that direction has no exchange field. Symmetry lets the spins cant when they lie along some of these directions. The projected form leaves out the energy of that canting, which can exceed the whole anisotropy, and reverse its sign.", "The finest k-mesh has 2,304 points. The directions' energies are summed on it by tetrahedra, which have no smearing but converge more slowly with the k-mesh. The density, the spin and orbital moments and the elements' shares have a Gaussian smearing of 0.1 eV. The PAW data and the cutoff, of 528 eV, are the defaults of the DFT code.", "The remaining notes are on the crystal's structure and ground state.", "The magnetic order is undecided, since the lowest states are too close to rank with confidence."]}, "run_times": {"this_property": ["r²SCAN single point (10 atoms, 288 k-points, spin-polarised): 27 s on 4 vCPUs (Intel Xeon).", "NumPy and SciPy, dipolar sum over the spin density: 4 s on 4 vCPUs (Intel Xeon).", "r²SCAN single point with force-theorem magnetic anisotropy, continued from the converged state (10 atoms, 288 k-points, 2,304-point k-mesh for the non-self-consistent bands, spin-polarised): 5.4 min on 4 vCPUs (Intel Xeon).", "Together these used 24 vCPU-minutes."]}}